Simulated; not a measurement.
{"formula": "KAsOF4", "space_group": "P2_1/c", "property": "surface energy and band edges", "of": {"face": "(1 1 -1)", "termination": "F (out of 3 F), with 2 F (out of 3 F) at 0.56 Å and O at 1.03 Å beneath it as cut"}, "method": {"name": "r²SCAN on a slab, with HSE06 for the band edges that are marked so", "program": "dft", "known_error": "In our tests on ten faces, ionisation energies were on average 0.4 eV off in HSE06 and 0.8 in r²SCAN, and up to 1.1 and 1.7 too low (MgO), and seven faces' affinities 0.3 and 0.4 eV off on average, and up to 0.9 and 1.2; the surface energy is untested."}, "notes": ["The band edges are the crystal's own, and leave out the face's states in the gap.", "The cut isn't flat, but goes round some atoms.", "The cut breaks 13.5 K–F (2.71 to 3.39 Å) and 1.9 K–O (2.83 Å) bonds per nm², besides 1.9 K–F (3.45 Å) contacts, for the two new faces together.", "The slab is bare and stoichiometric. A learned potential (PET-OMat) chose its cut and starting positions, from which r²SCAN relaxed it, with its middle held. A reconstruction may have been missed.", "The remaining notes are on the crystal's structure and ground state.", "The gap of a halide in r²SCAN is typically 25 to 35% too narrow, by our tests."], "values": {"surface_energy_J_per_m2": 0.15, "ionisation_energy_eV": 8.67, "electron_affinity_eV": 3.67, "ionisation_energy_hse06_eV": 9.7, "electron_affinity_hse06_eV": 3.31, "gap_at_face_eV": 4.86, "filled_surface_states_above_valence_top_eV": 0.14, "tensile_surface_stress_averaged_over_directions_N_per_m": 0.2, "outer_atoms_move_out_from_slab_middle_A": {"F": -0.05}}, "structure": {"cell": {"a": 5.148, "b": 5.732, "c": 14.287, "beta": 109.79}, "sites": [["K", "4e", 0.1566, 0.1315, 0.1504], ["As", "4e", 0.4808, 0.1207, 0.418], ["O", "4e", 0.3111, 0.1112, 0.5088], ["F", "4e", 0.2455, 0.5789, 0.8367], ["F", "4e", 0.2845, 0.6585, 0.52], ["F", "4e", 0.2681, 0.157, 0.8481], ["F", "4e", 0.3426, 0.6116, 0.1684]], "relaxed_in": "r²SCAN", "starting_structure": "a measured one from the Crystallography Open Database", "slab": {"atoms": 140, "thickness_A": 19.1, "surface_cell": {"a": 7.7, "b": 13.45, "gamma": 90.9}}}, "ground_state": {"method": "r²SCAN", "program": "dft", "energy_above_hull_meV_per_atom": 0, "magnetic_order": "none"}, "run_times": {"this_property": ["The learned potential PET-OMat, first guess at the structure, which DFT may not use (28 atoms): 9 s on 4 vCPUs (AMD EPYC).", "The learned potential PET-OMat, screening and relaxations of candidate slabs, 4 runs: from 2.8 min (at most 128 atoms, 1 face) to 9.7 min (at most 128 atoms, 13 faces) on 16 vCPUs, summing to 21 min.", "r²SCAN relaxation in a fixed cell, 6 runs (cell with vacuum): from 14 s (28 atoms, 12 k-points, 4 steps) to 3.3 min (140 atoms, 6 k-points, 5 steps) on 16 vCPUs (Intel Xeon), summing to 7.5 min.", "r²SCAN single point, 5 runs (28 atoms): from 18 s (9 k-points, cell with vacuum) to 38 s (16 k-points, cell with vacuum) on 4 vCPUs (Intel Xeon), summing to 2.2 min.", "r²SCAN single point, 7 runs (cell with vacuum): from 18 s (84 atoms, 2 k-points) to 95 s (140 atoms, 6 k-points) on 16 vCPUs (Intel Xeon), summing to 6.0 min.", "r²SCAN single point with band energies, 3 runs (cell with vacuum): from 48 s (56 atoms, 16 k-points, bands at 28 k-points) to 2.8 min (140 atoms, 6 k-points, bands at 17 k-points) on 16 vCPUs (Intel Xeon), summing to 6.0 min.", "r²SCAN single point with band energies (28 atoms, 18 k-points, bands at 1 k-point): 15 s on 4 vCPUs (Intel Xeon).", "HSE06 single point with band energies (28 atoms, 18 k-points, bands at 2 k-points): 23 s on 16 vCPUs (Intel Xeon).", "HSE06 single point, 3 runs (cell with vacuum): from 46 s (28 atoms, 9 k-points) to 3.2 min (84 atoms, 3 k-points) on 16 vCPUs (Intel Xeon), summing to 5.3 min.", "Together these used 12 vCPU-hours.", "These runs were for 3 cuts of its faces together."]}}